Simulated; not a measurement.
{"formula": "LaNi2P2", "space_group": "P4/nmm", "property": "Bader charges", "method": {"name": "r²SCAN, with Bader's analysis of the density", "program": "our DFT code", "known_error": "In our tests on over 100 crystals, our DFT code's and VASP's mean charges of an element differed by 0.01 e in the median, and by about 0.3 e at most, in perchlorates, where our DFT code's match a calculation with all the electrons."}, "notes": ["Sites are numbered by element in the order of the structure's list, and are given only where an element's atoms differ by 0.05 e or more.", "A Bader charge is not an oxidation state: in a salt it's usually smaller, and in an alloy it also counts how the atoms share the space.", "Our own script averages the atoms' charges, and gives any maximum of the density on a bond between two like atoms of a non-metal or metalloid to those atoms.", "Electrons between the atoms, as in an electride, count as an atom's unless the density has a maximum there."], "values": {"mean_charges_e": {"La": 1.57, "Ni": -0.04, "P": -0.75}, "charges_of_unlike_sites_e": {"Ni1": -0.01, "Ni2": -0.07, "P1": -0.57, "P2": -0.92}, "mean_basin_volumes_Å3": {"La": 19.1, "Ni": 12.0, "P": 17.0}}, "structure": {"origin_choice": 2, "cell": {"a": 4.093, "c": 9.209}, "sites": [["La", "2c", 0.25, 0.25, 0.2507], ["Ni", "2a", 0.75, 0.25, 0], ["Ni", "2c", 0.25, 0.25, 0.6098], ["P", "2b", 0.75, 0.25, 0.5], ["P", "2c", 0.25, 0.25, 0.8737]], "relaxed_in": "r²SCAN", "starting_structure": "a calculated one from the Alexandria database"}, "ground_state": {"method": "r²SCAN", "program": "our DFT code", "energy_above_hull_meV_per_atom": 9, "magnetic_order": "none"}, "run_times": {"this_property": ["Our DFT code, r²SCAN single point with Bader charges (10 atoms, 576 k-points): 44 s on 4 vCPUs (Intel Xeon)."]}}